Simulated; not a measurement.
{"formula": "Ba2ZnN2", "space_group": "I4/mmm", "property": "point defect", "of": {"defect": "Li on Zn's site"}, "method": {"name": "DD-RSH-CAM supercell at one k-point, with the atoms held where r²SCAN left them after a search in PBEsol, and corrected for its size", "program": "VASP 6.6.1, with our DFT code for the band gap and the permittivities, and pydefect 0.10.1 for the correction", "known_error": "Four deep acceptors' levels were 0.4 to 1.2 eV deeper than measured."}, "notes": ["Charges from +1 to −1 were calculated, in a supercell of 60 atoms whose images lie 11.8 Å apart. There, at one mean-value k-point, away from Γ, VASP relaxed six defect structures with PBEsol, and then, with r²SCAN, the best at each charge that the defect held. A relaxation stops, often at its first step in the second functional, once it is predicted to gain under 4 meV more in the first or 8 meV in the second, and that gain is counted. One that runs out of steps may have up to 50 meV left. The size correction (after Kumagai and Oba) uses a static permittivity of 23 to 32 by axis.", "Only the nearest neighbours are listed, so longer bonds may be left out."], "values": {"host_band_gap_eV": 1.66, "stable_charges": [0, -1], "transition_levels": [{"charges": "0/-1", "above_valence_band_eV": 0.81, "below_conduction_band_eV": 0.85}]}, "structure": {"cell": {"a": 4.175, "c": 12.904}, "sites": [["Ba", "4e", 0, 0, 0.3444], ["Zn", "2a", 0, 0, 0], ["N", "4e", 0, 0, 0.1409]], "relaxed_in": "r²SCAN", "starting_structure": "a measured one from the Crystallography Open Database"}, "ground_state": {"method": "r²SCAN", "program": "our DFT code", "energy_above_hull_meV_per_atom": 0, "magnetic_order": "none"}, "notes_on_the_results": {"notes": ["VASP then ran DD-RSH-CAM on two of the defect's structures and on the perfect cell, with the atoms held. Those are the states that were stable in r²SCAN or might become so, and the hybrid hasn't tested any other charge. The valence-band top is the perfect cell's highest level, moved by r²SCAN's step from its k-point to the true top, and the gap of 1.7 eV is DD-RSH-CAM's by our DFT code. DD-RSH-CAM's share of exact exchange falls from 100% at short range to 16% at long range, which is the inverse of the crystal's electronic permittivity, and is half way between at 0.4 Å.", "As the Fermi level rises through the gap, the defect's charge goes from 0 to −1. (0/−1) lies 0.81 eV above the valence-band top and 0.85 eV below the conduction-band bottom. No positive state was found to be stable in the gap.", "Counting from the valence-band top, the study from r²SCAN's energies, in HSE06's gap of 1.3 eV, has (0/−1) at 0.05 eV. That puts (0/−1) 1.23 eV below HSE06's conduction-band bottom.", "At a charge of −1, it has 2 N at 1.92 Å, where Zn had 2 N at 1.82 Å. At a charge of 0, with one unpaired electron and 60% of the atoms' spin on one N, it has 2 N at 1.89 Å, where Zn had 2 N at 1.82 Å.", "The remaining notes are on the crystal's structure and ground state.", "At its size, the gap in r²SCAN is typically 20 to 40% too narrow, by our tests, and can be under half the real one."]}, "run_times": {"this_property": ["Our DFT code, r²SCAN DFPT permittivity and Born charges with their ground state (5 atoms, 400 k-points, further k-points of its own for the field's response): 16 s on 16 vCPUs (AMD EPYC).", "Our DFT code, RPA@r²SCAN dielectric matrix at one q-point with its ground state (5 atoms, 9 k-points, 1,010 empty bands, 150 eV screening cutoff): 12 s on 16 vCPUs (AMD EPYC).", "Our DFT code, DD-RSH-CAM single point (5 atoms, 147 k-points): 23 s on 16 vCPUs (AMD EPYC).", "Our DFT code, DD-RSH-CAM's screened stand-in single point with band energies (5 atoms, 147 k-points, bands at 1 k-point): 32 s on 16 vCPUs (AMD EPYC).", "Our DFT code, r²SCAN single point (5 atoms, 100 k-points): 3 s on 4 vCPUs (Intel Xeon 6975P-C).", "Our DFT code, HSE06 single point with band energies (5 atoms, 147 k-points, bands at 1 k-point): 31 s on 16 vCPUs (AMD EPYC).", "Our DFT code, r²SCAN single point with band energies (5 atoms, 147 k-points, bands at 4 k-points): 6 s on 4 vCPUs (AMD EPYC).", "Our DFT code, r²SCAN DFPT Γ-point phonons, permittivity and Born charges with their ground state (5 atoms, 400 k-points, further k-points of its own for the field's response): 21 s on 16 vCPUs (AMD EPYC).", "pydefect, finite-size charge corrections, 7 runs: 2 to 3 s each on 4 vCPUs (AMD EPYC), summing to 19 s.", "Its runs, timed or not, include those on the perfect crystal, and the semilocal search for the defect's structures."]}}